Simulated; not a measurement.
{"formula": "CuNb4S8", "space_group": "P6_3/mmc", "property": "optical response and colour of a metal", "method": {"name": "r²SCAN", "program": "dft", "known_error": "In our tests on 21 metals, its reflectance near 633 nm missed the measured one by 4 percentage points in the median, but by 19 to 28 in copper, TiN and AuAl₂, and in an earlier test by 38 in VN."}, "notes": ["The spectrum is that of independent particles, without local fields or spin–orbit coupling. The free electrons' damping isn't calculated, but taken as 0.1 eV. The transitions between bands are smeared by 0.1 eV, and their lifetimes, which would smooth peaks and dips, are left out.", "A reflectance is a flat surface's at normal incidence, and the colour is that of its mirror reflection in daylight. They and ε are means over polarisations. The film is free-standing and has that mean ε, and the sunlight is AM1.5G. The sphere is far smaller than the wavelength, and a value for a range is a mean over photon energy.", "The lowest plasmon is taken as the first energy at which ε₁ rises through zero with an ε₂ under 2, or under 5 if that zero is sharp. The strongest peak of energy loss can lie far higher. Over 8 eV ε₁ often grazes zero, so the plasmon can be many eV wide, and another zero could have counted. Its energy hasn't been tested against measurement."], "caution": "The crystal's structure or ground state is in some doubt; see the notes after the results.", "values": {"unscreened_plasma_energy_of_free_electrons_eV": 1.8, "least_unscreened_plasma_energy_over_polarisations_eV": 1.13, "polarisation_of_plasmon_and_onset": "across c", "lowest_plasmon_eV": 21.19, "interband_onset_eV": null, "reflectance_percent": {"450 nm": 39, "550 nm": 33, "633 nm": 29, "650 nm": 28}, "permittivity_at_633_nm": {"ε1": 11, "ε2": 2.1}, "interband_ε2": {"0.5 eV": 33, "0.75 eV": 11, "1 eV": 4.4, "1.25 eV": 4.7, "1.5 eV": 2.2, "2 eV": 2.3, "3 eV": 13, "5 eV": 11}, "colour_CIELAB": {"L*": 64, "a*": -1, "b*": -8, "C*": 8}, "sunlight_absorbed_by_an_opaque_piece_percent": 67, "daylight_through_a_10_nm_film_percent": 53, "width_of_hyperbolic_range_eV": 0.0, "absorption_of_a_small_sphere_in_water_um2_per_um3": {"400 to 700 nm": 5.2, "700 to 1350 nm": 7.2}, "mean_interband_ε2_from_800_to_2500_nm": 8.5}, "structure": {"cell": {"a": 6.711, "c": 12.16}, "sites": [["Cu", "2a", 0, 0, 0], ["Nb", "2b", 0, 0, 0.25], ["Nb", "6h", 0.4929, 0.9858, 0.25], ["S", "4f", "1/3", "2/3", 0.1179], ["S", "12k", 0.1684, 0.3368, 0.6236]], "relaxed_in": "r²SCAN", "starting_structure": "a guess, made by putting other elements into another crystal's structure, and relaxing or resizing it with learned potentials"}, "ground_state": {"method": "r²SCAN", "program": "dft", "energy_above_hull_meV_per_atom": 12, "magnetic_order": "none", "kind_of_order_is_decided_in_this_method": false}, "notes_on_the_results": {"notes": ["The free electrons' plasma energy is 1.80 eV (2.1 across c and 1.1 along c). The plasmon is given for light polarised across c, where the crystal conducts best. That polarisation's ε₁ first rises through zero at 1.06 eV, but with an ε₂ of 4.7 that is too damped to count as a plasmon. With such a loss a zero counts only if its width is under a fifth of its energy, and this one's width is 0.38 eV. The lowest zero that is sharp, or has little loss, is the plasmon at 21.19 eV.", "Up to 8 eV, the mean ε₂ of the transitions between bands has local peaks of 13 at 3.0 eV and 12 at 4.8 eV. For light polarised across c, the ε₂ of the transitions between bands is already over 1 at 0.3 eV, the lowest energy that is looked at, so no onset is given. A clear window, in which it stays under 1 just above the plasmon, is looked for only where the plasmon lies under 5 eV.", "At 633 nm, depending on the polarisation, it reflects 31% across c and 24% along c, a contrast of 8 points by the unrounded values.", "Between 0.5 and 5 eV, a small sphere of it in water absorbs with its most prominent peak at 0.97 eV, where its cross-section for each volume is 15 μm² per μm³ and ε is −2.6 + 5.8i for the polarisation that absorbs most. By 5 eV that cross-section has risen further, to 32. The sphere's plasmon needs ε₁ near −3.5 and a small ε₂.", "From 5.52 eV to 5.93 eV, ε₁ is negative for one polarisation and positive for another, and that is the widest of several such stretches. But to count as hyperbolic it has to be larger in size than ε₂ in both, and no such range is 0.05 eV wide. Within that stretch it comes nearest at 5.68 eV, where ε is −1.0 + 8.8i across c and 5.7 + 10i along c.", "The remaining notes are on the crystal's structure and ground state.", "The crystal lies 12 meV per atom above another structure of this formula, one from our own calculations in space group P1.", "The magnetic order is undecided, since the lowest states are too close to rank with confidence."]}, "run_times": {"this_property": ["r²SCAN single point with independent-particle optics (26 atoms, 196 k-points, 298 bands, k·p interpolation between the k-points): 81 s on 16 vCPUs (AMD EPYC)."]}}